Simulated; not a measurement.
{"formula": "EuCu4Ga", "space_group": "Cmmm", "property": "electric field gradients and quadrupole couplings", "method": {"name": "r²SCAN", "program": "dft", "known_error": "In our tests on 74 crystals, none a known magnet or with a U, 83 quadrupole couplings lay typically 10% from the measured ones, but small ones can be far off, and in four salts with nearly degenerate d orbitals Fe's Mössbauer splittings were mostly 1.6 to 3 times too large."}, "notes": ["The gradients are for atoms at rest. Vzz is the tensor's principal value of largest size. A coupling is the size of eQVzz/h, for the isotope's tabulated quadrupole moment Q (Stone, IAEA, INDC(NDS)-0833, 2021). A site's number counts its element's sites in the structure's order.", "Spin–orbit coupling is left out, which can move the gradients at and beside Eu. In our tests it moved some heavy elements' by next to nothing, and Bi's in Bi₂Se₃ by over half.", "We haven't compared a gradient at Eu with measurement, so the known error doesn't cover it.", "The gradients are those of the magnetic state, whose order, uneven filling of the orbitals or slight distortion can give a site a gradient or an asymmetry that the structure's symmetry forbids. Where it makes a site's atoms differ, the largest is given. An NQR line leaves out the hyperfine field of that order, which would split it.", "The remaining notes are on the crystal's structure and ground state.", "r²SCAN puts Eu's filled 4f levels too high, which narrows the gap of a compound of divalent Eu or closes it, and its volume can be 5% too small. It also binds trivalent Eu too weakly, by about 0.6 eV for each Eu atom beyond its usual error, in our test against measurement.", "r²SCAN can choose the wrong magnetic order in a metal."], "caution": "Some of these results are doubtful; see the notes after them.", "values": {"sites": {"Eu": {"Vzz_1e21_V_per_m2": 8.41, "asymmetry": 0.29, "isotope": "151Eu", "quadrupole_coupling_size_MHz": 184, "highest_NQR_line_MHz": 54.2}, "Cu1": {"Vzz_1e21_V_per_m2": 3.44, "asymmetry": 0.34, "Vzz_axis": "at 88° to its shortest bond (to Cu)", "isotope": "63Cu", "quadrupole_coupling_size_MHz": 18.3, "highest_NQR_line_MHz": 9.32}, "Cu2": {"Vzz_1e21_V_per_m2": -2.06, "asymmetry": 0.96, "Vzz_axis": "along c", "isotope": "63Cu", "quadrupole_coupling_size_MHz": 10.9, "highest_NQR_line_MHz": 6.25}, "Ga": {"Vzz_1e21_V_per_m2": -1.68, "asymmetry": 0.77, "isotope": "69Ga", "quadrupole_coupling_size_MHz": 6.94, "highest_NQR_line_MHz": 3.8}}}, "structure": {"cell": {"a": 5.193, "b": 8.893, "c": 4.075}, "sites": [["Eu", "2a", 0, 0, 0], ["Cu", "4f", 0.25, 0.25, 0.5], ["Cu", "4i", 0, 0.3313, 0], ["Ga", "2c", 0.5, 0, 0.5]], "relaxed_in": "r²SCAN", "starting_structure": "a guess, made by putting other elements into another crystal's structure, and relaxing or resizing it with learned potentials"}, "ground_state": {"method": "r²SCAN", "program": "dft", "energy_above_hull_meV_per_atom": 0, "magnetic_order": "antiferromagnetic", "kind_of_order_is_decided_in_this_method": false}, "notes_on_the_results": {"notes": ["By Löwdin's projections, Cu1's d orbitals hold 9.74 electrons, and dxy + dx²−y² − (dxz + dyz)/2 − dz² is −0.01, with z along the axis of Vzz; Cu2's d orbitals hold 9.73 electrons, and dxy + dx²−y² − (dxz + dyz)/2 − dz² is +0.03, with z along the axis of Vzz. These counts move charge from anions to cations, so they compare only between sites with like neighbours, and to about 0.03 electron. A positive imbalance makes Vzz more positive, but uneven p orbitals, which aren't counted, often outweigh it.", "At Eu and Ga, a coarser mesh of k-points may change the gradient by up to a quarter, or by 0.04 × 10²¹ V/m² where it is small.", "Where the asymmetry is near 1, Vzz's sign and axis say little.", "The remaining notes are on the crystal's structure and ground state.", "The magnetic order is undecided, since the lowest states are too close to rank with confidence."]}, "run_times": {"this_property": ["r²SCAN single point with electric field gradients, 2 runs (12 atoms, spin-polarised): 77 s (500 k-points) and 2.1 min (1,152 k-points) on 16 vCPUs (Intel Xeon).", "r²SCAN single point (12 atoms, 500 k-points, spin-polarised): 1.9 min on 16 vCPUs (Intel Xeon).", "Together these used 83 vCPU-minutes."]}}